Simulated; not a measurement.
{"formula": "BaTiNiAs2", "space_group": "I-4m2", "property": "refractive index and optical absorption", "method": {"name": "r²SCAN by independent particles, moved to HSE06's gap, without excitons, local fields, phonons or spin–orbit coupling", "program": "dft"}, "notes": ["The onsets share the error of HSE06's gap. In our tests on eight compounds of Cr, Fe, Co or Ni without moments, HSE06's gap was always wider than the measured one, by 0.5 to 2.3 eV, about as much as it lay above plain r²SCAN's."], "caution": "Some of these results are doubtful; see the notes after them.", "structure": {"cell": {"a": 4.02, "c": 13.472}, "sites": [["Ba", "2a", 0, 0, 0], ["Ti", "2c", 0, 0.5, 0.25], ["Ni", "2d", 0, 0.5, 0.75], ["As", "4e", 0, 0, 0.3561]], "relaxed_in": "r²SCAN", "starting_structure": "a calculated one from the Alexandria database"}, "values": {"refractive_index_at_long_wavelengths": 4.74, "electronic_permittivity": 22.5, "refractive_index_at_589_nm": 3.6, "refractive_index_at_589_nm_by_polarisation": {"across c": 3.64, "along c": 3.54}, "birefringence_at_long_wavelengths": 0.317, "birefringence_at_589_nm": 0.095, "abbe_number": null, "onset_of_direct_absorption_at_1_per_μm_eV": 0.42, "onset_above_band_gap_eV": 0.04, "onset_of_direct_absorption_at_10_per_μm_eV": 0.81, "direct_absorption_at_589_nm_per_μm": 35, "efficiency_of_an_ideal_solar_cell_0.5_μm_thick_by_direct_absorption_percent": 8.8}, "ground_state": {"method": "r²SCAN", "program": "dft", "energy_above_hull_meV_per_atom": 0, "magnetic_order": "none"}, "notes_on_the_results": {"notes": ["The shift to HSE06's gap, of 0.27 eV, is probably set by d or f levels. It would then be false for the other transitions, and this spectrum far from the real one.", "Every transition is moved up by 0.27 eV, which makes the least direct gap 0.42 eV, as in HSE06. The band gap in HSE06 is 0.38 eV, and without phonons nothing is absorbed between the two.", "The transition across r²SCAN's least direct gap, at Γ, is weak: its Kane energy 2|p|²/m is 0.16 eV, as a mean over polarisations (0.00 across c and 0.49 along c). The first transition at that point whose mean Kane energy is 1 eV or more lies 2.08 eV higher.", "Up to 7 eV, the mean ε₂, smoothed by 0.1 eV, has 5 peaks, of which the lowest in energy and the most prominent are 12 at 0.6 eV, 14 at 1.7 eV, 14 at 2.4 eV and 10 at 5.3 eV.", "Light of 589 nm lies above the direct gap, so the index there is the real part of a complex one, which we haven't tested and which can change fast with the wavelength. The mean index doesn't rise from 656 nm to 486, where it is 3.31 and 2.78, so it has no Abbe number.", "Sunlight (AM1.5G) offers 67.1 mA/cm² above the band gap of 0.38 eV, of which a film 500 nm thick on a mirror, with no reflection at its front, absorbs 66.8. With only the radiative loss of a perfect absorber with that gap, a film's efficiency would be 8.8%. That is as uncertain as the absorption near the edge.", "The shift exceeds the gap that it corrects, so the strength of the absorption near the edge is uncertain.", "The remaining notes are on the crystal's structure and ground state.", "In r²SCAN, a gap as narrow as this crystal's is often half the real one, or less."], "on_the_method": {"known_error": "In our test on pyrite, in which so large a shift was set by d levels, this method put the edge of absorption over 1 eV too high."}}, "run_times": {"this_property": ["HSE06 single point with band energies, 4 runs (5 atoms, 147 k-points): from 18 s to 23 s (both of those: bands at 6 k-points) on 16 vCPUs (AMD EPYC), summing to 80 s.", "r²SCAN single point with independent-particle optics (5 atoms, 576 k-points, 72 bands, k·p interpolation between the k-points): 53 s on 4 vCPUs (AMD EPYC).", "r²SCAN single point with independent-particle optics (5 atoms, 576 k-points, 1 k-point for the optics, 22 empty bands): 32 s on 4 vCPUs (AMD EPYC).", "Together these used 27 vCPU-minutes."]}}